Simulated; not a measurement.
{"material": "amorphous Sn₀.₈Ga₀.₂O₁.₉ on Si", "family": "amorphous insulators on silicon, germanium and other cubic channels", "design": {"channel": "Si", "host": "Sn", "guest": "Ga", "share": 0.2, "nitrogen": 0}, "what": "one periodic stack of amorphous Sn₀.₈Ga₀.₂O₁.₉ and Si(001), with two interfaces", "formula": "Ga8Sn32O92Si88", "method": "A stack is periodic, with two abrupt interfaces on Si(001), and has no native oxide, interlayer, hydrogen or fixed charge. The insulator has just enough extra anions to take the electrons of the faces' cut bonds. The insulator was melted and quenched between the faces by the learned potential PET-MAD, with every mass set to 25 u, under restraints that keep the channel whole, its back bonds free of anions, the anions apart and the film unpolarised. Then r²SCAN relaxed it for up to about eight steps at one k-point, with the channel's inner planes held, and lined up the two sides by the potentials at their atoms. The insulator's edges are medians over 6 cells of the glass alone, which PET-MAD quenched and r²SCAN relaxed. They are from PBE0 with 1/ε∞ of exact exchange, in one snapshot of PET-MAD's zero-point and 300 K vibrations. The channel's edges are HSE06's at r²SCAN's lattice, with the valence edge raised as spin–orbit coupling raises r²SCAN's. The code is our DFT code, but for the channel's lattice and spin–orbit shift and the glass's ε∞, which are VASP's.", "check_against_measurements": {"summary": "This method failed its check, against internal photoemission from one group on 12 channels and photoemission from seven groups on silicon. Between channels, a change in the insulator's conduction edge over the channel's valence edge was 0.68 eV off (root mean square), where 0.5 was allowed and predicting no change gives 0.70. A change of insulator was 0.69 eV off for electrons, against 0.64, and 0.87 for holes, against 0.92. Without silica, both were about twice as far off as predicting no change. Against internal photoemission, the conduction edges of insulators other than silica lay 0.5 eV too low on silicon, on average, and 0.5 eV too high on germanium. Barriers for holes were 0.7 eV too high on average, and Al₂O₃'s and HfO₂'s on silicon 0.9 to 2.3 eV too high. Nine of the alloy channels weren't compared, SiGe among them. The channel's gap, which the barrier for electrons subtracts, is unchecked, as are the density, the permittivity and the bonds.", "properties": {}}, "caveats": ["The potential feels no long-range field, and it sets where the ions near the interface end up, and so the interface's dipole. Melting eight pairs again in r²SCAN moved their mean barriers by up to 0.7 eV, and the standard errors leave that out.", "A stack has a gap if r²SCAN gives it over 0.3 eV at its one k-point. The others are averaged in, and the mean is unsound if they are the majority.", "By our own rule, a cell is partly crystallised if its cations' strongest Bragg peak is over half a perfect crystal's. Glassy ones have 0.15 to 0.4 of it, and some lie between.", "The hybrid's gaps of these glasses can miss those of real films by about 2 eV either way. Silica's is 9.9 eV against a measured 8.9 (Afanas'ev and Stesmans, 2000)."], "this_stack": {"electron_barrier_ev": null, "hole_barrier_ev": null, "r2scan_gap_at_one_k_point_ev": 0.032}, "mean_of_all_stacks": {"electron_barrier_ev": null, "hole_barrier_ev": null, "percent_with_a_gap": 10.0}, "partly_crystallised": false, "strongest_bragg_peak_of_the_cations": 0.227, "mean_atom_of_the_channel_faces": {"bonds_to_insulator_anions": 2.25, "bonds_to_insulator_cations": 0.0, "bonds_along_the_face": 0.0, "share_with_under_four_bonds": 0.0}, "largest_force_left_ev_angstrom": 0.095, "quench_ps": 15.0, "structure_from_learned_potential": {"lattice_angstrom": [[10.88, 0.0, 0.0], [0.0, 10.88, 0.0], [0.0, 0.0, 30.707]], "sites_fractional": [["Si", 0.0258, 0.0257, 0.4453], ["Si", 0.2172, 0.2501, 0.4477], ["Si", 0.0351, 0.541, 0.4465], ["Si", 0.2474, 0.7525, 0.4645], ["Si", 0.4697, 0.9618, 0.4541], ["Si", 0.7556, 0.2631, 0.4382], ["Si", 0.508, 0.5191, 0.4398], ["Si", 0.7155, 0.7221, 0.4451], ["Si", 0.1209, 0.3855, 0.3984], ["Si", 0.3745, 0.1275, 0.4077], ["Si", 0.1347, 0.8748, 0.4017], ["Si", 0.3662, 0.6388, 0.3985], ["Si", 0.623, 0.382, 0.3948], ["Si", 0.8798, 0.1256, 0.3976], ["Si", 0.6158, 0.8746, 0.4019], ["Si", 0.8743, 0.6278, 0.402], ["Si", 0.0016, 0.2535, 0.354], ["Si", 0.254, 0.0041, 0.3573], ["Si", 0.0012, 0.7551, 0.357], ["Si", 0.2532, 0.5035, 0.3546], ["Si", 0.4958, 0.2465, 0.3566], ["Si", 0.7483, 0.9973, 0.3566], ["Si", 0.4986, 0.7514, 0.3543], ["Si", 0.7551, 0.5042, 0.354], ["Si", 0.125, 0.125, 0.31], ["Si", 0.375, 0.375, 0.31], ["Si", 0.125, 0.625, 0.31], ["Si", 0.375, 0.875, 0.31], ["Si", 0.625, 0.125, 0.31], ["Si", 0.875, 0.375, 0.31], ["Si", 0.625, 0.625, 0.31], ["Si", 0.875, 0.875, 0.31], ["Si", 0.0, 0.0, 0.2657], ["Si", 0.25, 0.25, 0.2657], ["Si", 0.0, 0.5, 0.2657], ["Si", 0.25, 0.75, 0.2657], ["Si", 0.5, 0.0, 0.2657], ["Si", 0.75, 0.25, 0.2657], ["Si", 0.5, 0.5, 0.2657], ["Si", 0.75, 0.75, 0.2657], ["Si", 0.125, 0.375, 0.2214], ["Si", 0.375, 0.125, 0.2214], ["Si", 0.125, 0.875, 0.2214], ["Si", 0.375, 0.625, 0.2214], ["Si", 0.625, 0.375, 0.2214], ["Si", 0.875, 0.125, 0.2214], ["Si", 0.625, 0.875, 0.2214], ["Si", 0.875, 0.625, 0.2214], ["Si", 0.0, 0.25, 0.1772], ["Si", 0.25, 0.0, 0.1772], ["Si", 0.0, 0.75, 0.1772], ["Si", 0.25, 0.5, 0.1772], ["Si", 0.5, 0.25, 0.1772], ["Si", 0.75, 0.0, 0.1772], ["Si", 0.5, 0.75, 0.1772], ["Si", 0.75, 0.5, 0.1772], ["Si", 0.125, 0.125, 0.1329], ["Si", 0.375, 0.375, 0.1329], ["Si", 0.125, 0.625, 0.1329], ["Si", 0.375, 0.875, 0.1329], ["Si", 0.625, 0.125, 0.1329], ["Si", 0.875, 0.375, 0.1329], ["Si", 0.625, 0.625, 0.1329], ["Si", 0.875, 0.875, 0.1329], ["Si", 0.9931, 0.003, 0.0879], ["Si", 0.248, 0.254, 0.0898], ["Si", 0.9944, 0.5039, 0.0885], ["Si", 0.2534, 0.7506, 0.0859], ["Si", 0.4937, 0.0016, 0.0907], ["Si", 0.7552, 0.2493, 0.0892], ["Si", 0.4962, 0.5068, 0.0863], ["Si", 0.7479, 0.7526, 0.0886], ["Si", 0.1214, 0.3772, 0.0464], ["Si", 0.3695, 0.1248, 0.0473], ["Si", 0.1193, 0.8776, 0.0459], ["Si", 0.3791, 0.6331, 0.0355], ["Si", 0.6339, 0.3805, 0.0486], ["Si", 0.8699, 0.1261, 0.0405], ["Si", 0.6219, 0.8844, 0.0489], ["Si", 0.8737, 0.6318, 0.044], ["Si", 0.0237, 0.2366, 0.9987], ["Si", 0.2237, 0.0212, 0.0027], ["Si", 0.0183, 0.7381, 0.9979], ["Si", 0.2172, 0.5176, 0.9985], ["Si", 0.516, 0.2373, 0.0091], ["Si", 0.7101, 0.0227, 0.9999], ["Si", 0.5077, 0.6893, 0.9694], ["Si", 0.7275, 0.5156, 0.993], ["O", 0.4436, 0.1269, 0.7264], ["Sn", 0.7304, 0.5158, 0.7496], ["Sn", 0.8916, 0.3975, 0.5256], ["O", 0.2043, 0.5776, 0.571], ["Sn", 0.1664, 0.2273, 0.5945], ["Sn", 0.0984, 0.3884, 0.9096], ["O", 0.0024, 0.3102, 0.5712], ["O", 0.6578, 0.7329, 0.5938], ["O", 0.4816, 0.8728, 0.7523], ["Ga", 0.5369, 0.4262, 0.8293], ["Sn", 0.5245, 0.1199, 0.8438], ["O", 0.3002, 0.3384, 0.5739], ["O", 0.612, 0.1335, 0.9889], ["O", 0.6671, 0.1738, 0.4654], ["O", 0.9097, 0.1399, 0.8229], ["O", 0.4302, 0.7238, 0.844], ["O", 0.1235, 0.5661, 0.7805], ["O", 0.9314, 0.7965, 0.5722], ["O", 0.6527, 0.4076, 0.8729], ["Sn", 0.7005, 0.8514, 0.909], ["Sn", 0.0943, 0.1426, 0.8365], ["O", 0.8627, 0.5793, 0.7908], ["Sn", 0.579, 0.8303, 0.6967], ["Sn", 0.7844, 0.7095, 0.5498], ["O", 0.2726, 0.9484, 0.9617], ["O", 0.4611, 0.5115, 0.5597], ["O", 0.8459, 0.3557, 0.4639], ["O", 0.3784, 0.0418, 0.8182], ["O", 0.7651, 0.0288, 0.5636], ["O", 0.0563, 0.0874, 0.5703], ["Sn", 0.4122, 0.505, 0.7087], ["O", 0.2824, 0.1008, 0.628], ["O", 0.5929, 0.5463, 0.7955], ["O", 0.9977, 0.346, 0.7214], ["Sn", 0.1946, 0.6991, 0.7339], ["O", 0.1934, 0.5293, 0.7033], ["Sn", 0.1552, 0.3999, 0.7516], ["O", 0.4898, 0.2081, 0.8972], ["O", 0.7755, 0.2626, 0.5454], ["O", 0.8548, 0.5355, 0.9641], ["Sn", 0.6469, 0.1186, 0.5261], ["O", 0.6481, 0.0013, 0.8717], ["O", 0.3311, 0.3676, 0.7436], ["O", 0.5146, 0.6729, 0.6727], ["Ga", 0.9145, 0.2466, 0.7679], ["O", 0.9431, 0.4514, 0.8748], ["O", 0.1272, 0.9848, 0.8725], ["Sn", 0.9159, 0.7575, 0.6544], ["O", 0.9124, 0.8914, 0.7878], ["O", 0.4409, 0.4366, 0.4758], ["O", 0.6083, 0.4584, 0.6216], ["O", 0.1352, 0.6515, 0.4497], ["O", 0.2194, 0.7672, 0.8975], ["O", 0.1228, 0.1354, 0.4591], ["O", 0.1555, 0.0816, 0.7779], ["Sn", 0.7882, 0.9941, 0.8237], ["Sn", 0.3226, 0.9391, 0.897], ["O", 0.4373, 0.32, 0.9752], ["O", 0.9219, 0.0927, 0.7345], ["Sn", 0.324, 0.6176, 0.8811], ["O", 0.732, 0.6773, 0.892], ["O", 0.533, 0.9908, 0.5002], ["O", 0.1644, 0.5247, 0.8691], ["Ga", 0.026, 0.5504, 0.8302], ["O", 0.1676, 0.241, 0.8825], ["Sn", 0.1952, 0.5488, 0.6357], ["O", 0.6988, 0.1993, 0.6968], ["O", 0.3859, 0.7646, 0.5958], ["O", 0.1294, 0.3593, 0.6422], ["Ga", 0.2612, 0.7375, 0.5557], ["O", 0.3747, 0.4981, 0.6441], ["O", 0.7671, 0.7754, 0.4909], ["O", 0.5092, 0.2777, 0.8045], ["O", 0.9893, 0.3052, 0.9537], ["Sn", 0.5143, 0.6283, 0.6088], ["O", 0.2367, 0.7268, 0.6674], ["Sn", 0.8761, 0.1609, 0.5888], ["O", 0.3189, 0.6558, 0.5016], ["Sn", 0.7842, 0.5076, 0.9033], ["Ga", 0.4231, 0.1205, 0.665], ["O", 0.1259, 0.1296, 0.9893], ["Sn", 0.0507, 0.9519, 0.7453], ["Sn", 0.4837, 0.3454, 0.5916], ["O", 0.2024, 0.8462, 0.7738], ["O", 0.5128, 0.2051, 0.5546], ["Sn", 0.3305, 0.9943, 0.7581], ["O", 0.0596, 0.311, 0.7998], ["O", 0.009, 0.5787, 0.6436], ["O", 0.5766, 0.4115, 0.7185], ["O", 0.6141, 0.6155, 0.4583], ["O", 0.3775, 0.6424, 0.7508], ["O", 0.8057, 0.5334, 0.5541], ["O", 0.2288, 0.4545, 0.9503], ["Sn", 0.3097, 0.4723, 0.5213], ["O", 0.9823, 0.7951, 0.951], ["O", 0.1199, 0.6299, 0.9908], ["Sn", 0.0448, 0.9169, 0.5446], ["O", 0.6622, 0.6978, 0.74], ["O", 0.6367, 0.6365, 0.9889], ["O", 0.7312, 0.9218, 0.6936], ["O", 0.0265, 0.7878, 0.7136], ["O", 0.8254, 0.3041, 0.6338], ["O", 0.6662, 0.4264, 0.9529], ["Sn", 0.5334, 0.7258, 0.7908], ["Sn", 0.9522, 0.4085, 0.6614], ["O", 0.6941, 0.814, 0.818], ["O", 0.174, 0.8222, 0.5096], ["O", 0.4567, 0.9471, 0.6612], ["O", 0.7629, 0.9515, 0.9587], ["O", 0.8649, 0.9071, 0.8779], ["O", 0.0185, 0.5023, 0.4972], ["O", 0.2213, 0.9723, 0.7025], ["O", 0.5396, 0.815, 0.9433], ["O", 0.965, 0.9746, 0.4899], ["O", 0.6538, 0.0918, 0.7929], ["O", 0.9796, 0.7071, 0.8475], ["O", 0.2239, 0.3291, 0.4926], ["Ga", 0.8467, 0.7401, 0.8082], ["O", 0.3629, 0.8594, 0.4616], ["Sn", 0.5971, 0.2284, 0.7497], ["Sn", 0.2839, 0.8931, 0.6412], ["Sn", 0.0363, 0.8321, 0.8907], ["O", 0.443, 0.5917, 0.9348], ["O", 0.7615, 0.3315, 0.7701], ["O", 0.5077, 0.2561, 0.6483], ["Sn", 0.5075, 0.3783, 0.9199], ["Ga", 0.6762, 0.3557, 0.6638], ["O", 0.4087, 0.4512, 0.8682], ["Ga", 0.8092, 0.07, 0.6875], ["O", 0.7941, 0.4821, 0.6893], ["O", 0.1667, 0.8572, 0.592], ["O", 0.9143, 0.0644, 0.6424]]}, "structure_after_r2scan": {"lattice_angstrom": [[10.88, 0.0, 0.0], [0.0, 10.88, 0.0], [0.0, 0.0, 30.707]], "sites_fractional": [["Si", 0.0262, 0.0179, 0.4442], ["Si", 0.2184, 0.2403, 0.4458], ["Si", 0.0386, 0.5346, 0.4449], ["Si", 0.2553, 0.7377, 0.4636], ["Si", 0.4696, 0.9544, 0.4513], ["Si", 0.7585, 0.2572, 0.4368], ["Si", 0.5113, 0.5122, 0.4387], ["Si", 0.7165, 0.7158, 0.4442], ["Si", 0.123, 0.3797, 0.3977], ["Si", 0.376, 0.1225, 0.4073], ["Si", 0.1286, 0.8759, 0.3975], ["Si", 0.371, 0.6307, 0.3968], ["Si", 0.6249, 0.3767, 0.3939], ["Si", 0.8818, 0.1196, 0.3967], ["Si", 0.6188, 0.8705, 0.4013], ["Si", 0.8756, 0.6231, 0.4019], ["Si", 0.001, 0.2512, 0.3537], ["Si", 0.2549, 0.0045, 0.3564], ["Si", 0.9979, 0.7503, 0.356], ["Si", 0.251, 0.5005, 0.354], ["Si", 0.4948, 0.2443, 0.3562], ["Si", 0.7476, 0.9954, 0.356], ["Si", 0.4995, 0.7508, 0.3539], ["Si", 0.7543, 0.5026, 0.3538], ["Si", 0.125, 0.125, 0.31], ["Si", 0.375, 0.375, 0.31], ["Si", 0.125, 0.625, 0.31], ["Si", 0.375, 0.875, 0.31], ["Si", 0.625, 0.125, 0.31], ["Si", 0.875, 0.375, 0.31], ["Si", 0.625, 0.625, 0.31], ["Si", 0.875, 0.875, 0.31], ["Si", 0.0, 0.0, 0.2657], ["Si", 0.25, 0.25, 0.2657], ["Si", 0.0, 0.5, 0.2657], ["Si", 0.25, 0.75, 0.2657], ["Si", 0.5, 0.0, 0.2657], ["Si", 0.75, 0.25, 0.2657], ["Si", 0.5, 0.5, 0.2657], ["Si", 0.75, 0.75, 0.2657], ["Si", 0.125, 0.375, 0.2214], ["Si", 0.375, 0.125, 0.2214], ["Si", 0.125, 0.875, 0.2214], ["Si", 0.375, 0.625, 0.2214], ["Si", 0.625, 0.375, 0.2214], ["Si", 0.875, 0.125, 0.2214], ["Si", 0.625, 0.875, 0.2214], ["Si", 0.875, 0.625, 0.2214], ["Si", 0.0, 0.25, 0.1772], ["Si", 0.25, 0.0, 0.1772], ["Si", 0.0, 0.75, 0.1772], ["Si", 0.25, 0.5, 0.1772], ["Si", 0.5, 0.25, 0.1772], ["Si", 0.75, 0.0, 0.1772], ["Si", 0.5, 0.75, 0.1772], ["Si", 0.75, 0.5, 0.1772], ["Si", 0.125, 0.125, 0.1329], ["Si", 0.375, 0.375, 0.1329], ["Si", 0.125, 0.625, 0.1329], ["Si", 0.375, 0.875, 0.1329], ["Si", 0.625, 0.125, 0.1329], ["Si", 0.875, 0.375, 0.1329], ["Si", 0.625, 0.625, 0.1329], ["Si", 0.875, 0.875, 0.1329], ["Si", 0.9956, 0.0001, 0.0876], ["Si", 0.2504, 0.2512, 0.0893], ["Si", 0.9979, 0.5003, 0.0882], ["Si", 0.2533, 0.7493, 0.0854], ["Si", 0.4935, 0.0001, 0.0904], ["Si", 0.7559, 0.2484, 0.0891], ["Si", 0.4976, 0.5051, 0.0862], ["Si", 0.7516, 0.7468, 0.0884], ["Si", 0.125, 0.3744, 0.0452], ["Si", 0.3688, 0.1196, 0.0461], ["Si", 0.1188, 0.8736, 0.0442], ["Si", 0.3798, 0.6297, 0.0353], ["Si", 0.6325, 0.3764, 0.048], ["Si", 0.8744, 0.1267, 0.0409], ["Si", 0.6342, 0.8893, 0.0511], ["Si", 0.8755, 0.6262, 0.0434], ["Si", 0.028, 0.2319, 0.9988], ["Si", 0.2246, 0.0152, 0.0016], ["Si", 0.019, 0.7299, 0.9977], ["Si", 0.221, 0.5143, 0.9975], ["Si", 0.5173, 0.2306, 0.0095], ["Si", 0.7184, 0.0242, 1.0], ["Si", 0.5098, 0.6846, 0.9712], ["Si", 0.729, 0.5055, 0.9943], ["O", 0.449, 0.1034, 0.7243], ["Sn", 0.7352, 0.4909, 0.7477], ["Sn", 0.9024, 0.3832, 0.5235], ["O", 0.2094, 0.5585, 0.5696], ["Sn", 0.1721, 0.2064, 0.5931], ["Sn", 0.106, 0.3735, 0.9092], ["O", 0.0105, 0.2934, 0.5689], ["O", 0.662, 0.7139, 0.5914], ["O", 0.485, 0.8466, 0.7499], ["Ga", 0.5472, 0.4024, 0.8296], ["Sn", 0.5292, 0.0913, 0.8423], ["O", 0.3042, 0.3187, 0.5721], ["O", 0.6163, 0.1307, 0.9881], ["O", 0.6699, 0.1641, 0.4627], ["O", 0.9115, 0.1132, 0.8201], ["O", 0.43, 0.6965, 0.8405], ["O", 0.1257, 0.5413, 0.7781], ["O", 0.9357, 0.7791, 0.57], ["O", 0.6689, 0.3871, 0.8714], ["Sn", 0.7112, 0.8391, 0.9129], ["Sn", 0.0955, 0.1215, 0.8353], ["O", 0.8696, 0.5569, 0.787], ["Sn", 0.5854, 0.8056, 0.6948], ["Sn", 0.7888, 0.6936, 0.5475], ["O", 0.2712, 0.9421, 0.9597], ["O", 0.4651, 0.4942, 0.5581], ["O", 0.8484, 0.3519, 0.4621], ["O", 0.3836, 0.0152, 0.8164], ["O", 0.7614, 0.0138, 0.562], ["O", 0.0606, 0.0689, 0.5677], ["Sn", 0.4159, 0.4768, 0.7073], ["O", 0.2899, 0.0792, 0.6258], ["O", 0.5964, 0.5196, 0.7931], ["O", 0.0005, 0.3204, 0.7189], ["Sn", 0.1999, 0.6728, 0.7323], ["O", 0.1953, 0.5042, 0.7013], ["Sn", 0.1567, 0.3744, 0.7496], ["O", 0.506, 0.1825, 0.8955], ["O", 0.7893, 0.2425, 0.5401], ["O", 0.8568, 0.5241, 0.9646], ["Sn", 0.6503, 0.1052, 0.5226], ["O", 0.6526, 0.9723, 0.8693], ["O", 0.3318, 0.3395, 0.7411], ["O", 0.5169, 0.6512, 0.6699], ["Ga", 0.9173, 0.2204, 0.7658], ["O", 0.9508, 0.4412, 0.8748], ["O", 0.131, 0.9652, 0.871], ["Sn", 0.9196, 0.7293, 0.654], ["O", 0.9186, 0.8681, 0.7854], ["O", 0.4429, 0.4268, 0.4736], ["O", 0.613, 0.4375, 0.6199], ["O", 0.1383, 0.6481, 0.446], ["O", 0.2222, 0.7493, 0.8962], ["O", 0.1231, 0.127, 0.4575], ["O", 0.1604, 0.0561, 0.7773], ["Sn", 0.7917, 0.9661, 0.8219], ["Sn", 0.3227, 0.9219, 0.8969], ["O", 0.4389, 0.3038, 0.9723], ["O", 0.9285, 0.0688, 0.7313], ["Sn", 0.3312, 0.5979, 0.8829], ["O", 0.7343, 0.6658, 0.892], ["O", 0.5317, 0.9804, 0.4979], ["O", 0.1773, 0.5017, 0.8656], ["Ga", 0.036, 0.5322, 0.8297], ["O", 0.1672, 0.2245, 0.8805], ["Sn", 0.1992, 0.5248, 0.6341], ["O", 0.7036, 0.1739, 0.6951], ["O", 0.3913, 0.745, 0.5937], ["O", 0.133, 0.3357, 0.6408], ["Ga", 0.2645, 0.7194, 0.5545], ["O", 0.3778, 0.4696, 0.6426], ["O", 0.7694, 0.7679, 0.4901], ["O", 0.517, 0.2537, 0.8042], ["O", 0.9926, 0.2975, 0.9527], ["Sn", 0.5207, 0.6086, 0.6068], ["O", 0.2412, 0.7028, 0.6654], ["Sn", 0.8803, 0.1415, 0.5855], ["O", 0.3232, 0.6408, 0.5006], ["Sn", 0.7905, 0.4965, 0.904], ["Ga", 0.4306, 0.0962, 0.6629], ["O", 0.1292, 0.1253, 0.9874], ["Sn", 0.0565, 0.9283, 0.7434], ["Sn", 0.4856, 0.3282, 0.5904], ["O", 0.2072, 0.8211, 0.7709], ["O", 0.52, 0.2016, 0.5486], ["Sn", 0.3355, 0.9703, 0.7563], ["O", 0.0612, 0.2846, 0.7972], ["O", 0.0123, 0.5541, 0.6412], ["O", 0.5798, 0.384, 0.7163], ["O", 0.6135, 0.6112, 0.4576], ["O", 0.382, 0.6157, 0.7483], ["O", 0.8117, 0.5175, 0.5511], ["O", 0.2334, 0.4522, 0.9484], ["Sn", 0.314, 0.4562, 0.5199], ["O", 0.9775, 0.7802, 0.9496], ["O", 0.1231, 0.6255, 0.9886], ["Sn", 0.0499, 0.8984, 0.5425], ["O", 0.6641, 0.6705, 0.7369], ["O", 0.6384, 0.6267, 0.9895], ["O", 0.7387, 0.8959, 0.6906], ["O", 0.0312, 0.7636, 0.7109], ["O", 0.8275, 0.2822, 0.6304], ["O", 0.6695, 0.4181, 0.9514], ["Sn", 0.5381, 0.7001, 0.789], ["Sn", 0.9548, 0.3841, 0.6593], ["O", 0.7018, 0.7891, 0.8124], ["O", 0.1806, 0.8077, 0.5079], ["O", 0.4636, 0.9232, 0.6594], ["O", 0.7719, 0.9541, 0.9582], ["O", 0.8704, 0.8881, 0.8769], ["O", 0.0273, 0.494, 0.4957], ["O", 0.2268, 0.9498, 0.7002], ["O", 0.5497, 0.8124, 0.9467], ["O", 0.9687, 0.9616, 0.4886], ["O", 0.6573, 0.0642, 0.7906], ["O", 0.9863, 0.689, 0.8451], ["O", 0.2266, 0.3159, 0.4913], ["Ga", 0.8545, 0.716, 0.8048], ["O", 0.3617, 0.8502, 0.4579], ["Sn", 0.6025, 0.2034, 0.7486], ["Sn", 0.2901, 0.8697, 0.6396], ["Sn", 0.0399, 0.8126, 0.89], ["O", 0.4436, 0.5954, 0.9353], ["O", 0.7658, 0.3065, 0.7678], ["O", 0.5184, 0.2283, 0.6442], ["Sn", 0.5244, 0.3493, 0.9189], ["Ga", 0.679, 0.3302, 0.6616], ["O", 0.4251, 0.4332, 0.8707], ["Ga", 0.8143, 0.0458, 0.685], ["O", 0.7974, 0.4573, 0.6871], ["O", 0.1707, 0.8374, 0.5906], ["O", 0.9169, 0.0453, 0.6391]]}, "definitions": "The barrier for holes is the channel's valence edge less the insulator's, and that for electrons is the insulator's conduction edge less the channel's. By our own rule, the glass's valence edge passes over one filled level for every 20 anions, which in oxides usually puts it 0.2 to 0.7 eV under the highest, and with nitrogen can put it further. Its conduction edge passes over up to as many empty levels that are spread over fewer than ten atoms.", "notes_on_the_results": {"why_null": "Most of this design's stacks have no gap, so charge can cross their interfaces and pin the line-up. The mean barriers are left null, as are those of each stack with no gap."}, "run_times": ["r²SCAN and HSE06 on the channel's crystal in our DFT code (8 atoms): 26 s on 16 vCPUs (Intel Xeon).", "melt, quench and vibrations of the glass with PET-MAD, 6 runs (116 atoms): 1,945 to 2,359 s each on 4 vCPUs (AMD EPYC, Intel Xeon).", "r²SCAN relaxation of the glass in our DFT code, 6 runs (116 atoms): 123 to 520 s each on 16 vCPUs (AMD EPYC, Intel Xeon).", "levels of the glass in our DFT code, once with HSE06 and twice with dielectric-dependent PBE0, 6 runs (116 atoms): 634 to 884 s each on 16 vCPUs (Intel Xeon).", "melt and quench of the insulator on the channel with PET-MAD, 10 runs (220 atoms): 538 to 1,325 s each on 16 vCPUs (AMD EPYC, Intel Xeon).", "r²SCAN relaxation of the stack in our DFT code, 10 runs (220 atoms): 168 to 355 s each on 16 vCPUs (AMD EPYC, Intel Xeon)."]}